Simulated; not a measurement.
{"formula": "Ca2AgZn6", "space_group": "Fm-3m", "property": "plasma frequency and Fermi velocity", "method": {"name": "r²SCAN", "program": "The DFT code and BoltzTraP2 26.3.1", "known_error": "In our tests on 28 metals, its plasma frequencies missed the measured ones by 13% in the median and were mostly too high, most of all in the magnets Fe and FeSn, at 1.7 and 2.6 times the measured."}, "notes": ["BoltzTraP2 interpolated the bands from 120 irreducible k-points. The sums over the Fermi surface are at 300 K, without spin–orbit coupling. The plasma frequency is Drude's, unscreened. All electrons are taken to have one mean free path λ, which isn't calculated. Correlations that make electrons heavier are left out."], "structure": {"cell": {"a": 8.9}, "sites": [["Ca", "8c", 0.25, 0.25, 0.25], ["Ag", "4a", 0, 0, 0], ["Zn", "24e", 0.2902, 0, 0]], "relaxed_in": "r²SCAN", "starting_structure": "a calculated one from the Alexandria database"}, "values": {"plasma_frequency_eV": 4.97, "rms_fermi_velocity_1e5_m_per_s": 6.1, "resistivity_times_mean_free_path_1e-16_ohm_m2": 12.8}, "ground_state": {"method": "r²SCAN", "program": "dft", "energy_above_hull_meV_per_atom": 117, "magnetic_order": "none"}, "notes_on_the_results": {"notes": ["On their own k-mesh, these sums have 0.50 states per eV and atom at the Fermi level."]}, "run_times": {"this_property": ["r²SCAN single point with band energies, 3 runs (9 atoms, 7×7×7 k-mesh): from 12 s (bands at 22 k-points) to 39 s (bands at 120 k-points) on 4 vCPUs (Intel Xeon), summing to 67 s.", "r²SCAN single point with band energies, 2 runs (9 atoms, 7×7×7 k-mesh, bands at 320 k-points): 12 s each on 16 vCPUs (AMD EPYC).", "BoltzTraP2, band interpolation and Boltzmann transport, 3 runs (9 atoms, 7 bands): from 6 s (22 irreducible k-points) to 10 s (120 irreducible k-points) on 4 vCPUs (AMD EPYC), summing to 24 s.", "Together these used 12 vCPU-minutes."]}}